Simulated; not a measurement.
{"formula": "RbLaSe4", "space_group": "P4/nbm", "property": "lattice thermal conductivity", "of": {"temperature_K": 600}, "method": {"name": "the phonons' Boltzmann equation with three-phonon, four-phonon and isotope scattering, and wave-like tunnelling between branches, on forces from r²SCAN+rVV10", "program": "The DFT code, phono3py 4.13 and FourPhonon 1.3, with our own scripts for the force constants", "known_error": "In our tests near 300 K, some in PBEsol, crystals that were too anharmonic for this method or had imaginary modes came out at 0.3 to 4 times the measured value."}, "notes": ["The crystal is taken as perfectly ordered, and any mixing of its elements on one kind of site, as in a solid solution, would usually lower the conductivity, and greatly if their masses differ widely.", "Wavevectors q are in the reciprocal axes of the conventional cell.", "The remaining notes are on the crystal's structure and ground state.", "The gap in r²SCAN+rVV10 is typically 20 to 30% too narrow, by our tests."], "caution": "Some of these results are doubtful; see the notes after them.", "values": {"conductivity_W_per_m_K": null}, "structure": {"origin_choice": 2, "cell": {"a": 6.439, "c": 8.632}, "sites": [["Rb", "2a", 0.25, 0.25, 0], ["La", "2b", 0.25, 0.25, 0.5], ["Se", "8m", 0.1185, 0.8815, 0.2887]], "relaxed_in": "r²SCAN+rVV10", "starting_structure": "a calculated one from the Open Quantum Materials Database"}, "ground_state": {"method": "r²SCAN+rVV10", "program": "dft", "energy_above_hull_meV_per_atom": 7, "magnetic_order": "none"}, "notes_on_the_results": {"notes": ["The conductivity isn't settled, since in displacements as large as thermal motion's at 600 K the cubic forces are 31.2% of the harmonic ones, and we trust force constants of the lattice at rest only up to 30%. Its phonons' widths are on average 6.0% of their frequencies. The fitted force constants give no imaginary phonon.", "The solution itself came to 0.76 W/(m K), as a mean over directions. That and the figures below may be far off, and count as no values. In our tests, crystals that were too anharmonic mostly came out at 0.4 to 0.9 times their measured conductivities, but CuI at 4 times. The force constants were fitted to the forces in 76 randomly displaced supercells, with Born charges found by perturbation theory with r²SCAN.", "By direction, the solution came to 0.92 W/(m K) in the plane of a and b, and 0.43 along c.", "The heat capacity is 1.38 MJ/(m³ K). In displacements as large as classical thermal motion's, the cubic forces are 31% of the harmonic ones. The strongest bonds set that figure, which says little of a loosely held atom. Over all the modes, most of which carry little heat, the phonons' widths are on average 6.0% of their frequencies. Four-phonon collisions make 16% of the scattering of those that carry the heat.", "Half of the heat is carried by phonons below 38 cm⁻¹, and nine tenths below 88, in a spectrum that reaches 267 and whose widest gap runs from 176 to 256. Half is carried by free paths of over 7.1 nm, in modes that hold 1.3% of the heat capacity. Half is carried by phonons that are faster than 1.9 km/s, and half by those that live longer than 3.2 ps. These medians follow whichever modes still carry the heat, so more scattering can raise them. Those figures are of the mean over directions. In the worst one, half of the heat is carried by modes that hold 0.28% of the heat capacity, and the carriers' velocities have a median component that way of 1.2 km/s, and their lifetimes a median of 6.3 ps. In the best, those are 0.95%, 1.6 km/s and 3.0 ps.", "By frequency, in steps of 20 cm⁻¹ from zero, the shares of the heat are 21, 31, 25, 9, 5, 2 and 2%, with 3% above 140. By branch, counted from the lowest at each wavevector, the first 6 carry 19, 24, 12, 20, 2 and 2%, and the other 30 together 21%.", "These are the 8 modes with the largest shares of the heat on this mesh of 847 wavevectors, each with its number of equivalent wavevectors, its frequency, speed and lifetime, and their joint share: branch 1 at q = (1/11, 0, 1/7), ×8, 15 cm⁻¹, 2.0 km/s, 32 ps, 3.7%; branch 3 at q = (1/11, 0, 0), ×4, 17 cm⁻¹, 3.6 km/s, 18 ps, 3.5%; branch 2 at q = (1/11, 0, 0), ×4, 13 cm⁻¹, 2.8 km/s, 22 ps, 2.6%; branch 4 at q = (2/11, 1/11, 1/7), ×16, 44 cm⁻¹, 3.6 km/s, 4.2 ps, 2.4%; branch 2 at q = (1/11, 0, 1/7), ×8, 16 cm⁻¹, 2.4 km/s, 12 ps, 2.1%; branch 4 at q = (1/11, 1/11, 0), ×4, 28 cm⁻¹, 4.1 km/s, 8.3 ps, 1.9%; branch 4 at q = (1/11, 1/11, 1/7), ×8, 31 cm⁻¹, 3.8 km/s, 5.0 ps, 1.8%; branch 4 at q = (1/11, 0, 1/7), ×8, 23 cm⁻¹, 3.1 km/s, 6.3 ps, 1.8%. The modes nearest Γ also stand for the longer waves that the mesh misses, so their shares, and those of the lowest frequencies, depend on the mesh. The four-phonon rates are sampled at random, so the lifetime and share of a mode that is scattered mostly that way can be far off.", "It would be 16% higher without four-phonon scattering, the same with one isotope of each element, and 1% lower by relaxation times, which treat every collision as resisting the flow. Tunnelling between modes gives 20% of it, or 0.15 W/(m K), which is left out of the shares of the heat above. Our own correction for the longest sound waves, which phono3py's mesh samples poorly, gives 8% of the conductivity. In grains of 100 nm, whose walls scatter every phonon, it is 0.68 W/(m K), or 89% as much. That includes 0.15 W/(m K) of tunnelling, which was calculated again with the walls' scattering added to the modes' widths. Of the heat in those grains, tunnelling aside, half is carried below 42 cm⁻¹ and nine tenths below 93, and the lowest three branches carry 52%. With tunnelling, the conductivity within such a grain is 0.83 W/(m K) along a, 0.83 along b and 0.37 along c. Tunnelling isn't calculated again for the mean values without four-phonon scattering and with one isotope of each element, but is held at 0.15 W/(m K).", "By the fitted force constants, the lowest optical mode at Γ is 13 cm⁻¹, with 67% of its kinetic energy on Se and 29% on La; and the lowest mode of the waves that double the cell, at Z, is 26 cm⁻¹, moving the atoms mostly perpendicular to c, with 66% of its kinetic energy on Se and 34% on La. Under 40 cm⁻¹ the fit can be off by tens of cm⁻¹, and can hide a weak instability. A mode can be low because its atoms are heavy, so these shares needn't show which atom is held most loosely.", "At 600 K its phonons are strongly damped. Heat then also shifts their frequencies, which is left out, and can change the value by a third or more.", "A separate calculation of its harmonic spectrum, by frozen waves, found no imaginary mode at its own wavevectors."]}, "run_times": {"this_property": ["Drawing of randomly displaced supercells: 1 s on 4 vCPUs (Intel Xeon).", "r²SCAN+rVV10 single point, 80 runs: from 7 s (36 atoms, 2×2×2 k-mesh) to 72 s (60 atoms, 2×2×2 k-mesh) on 16 vCPUs, summing to 24 min.", "r²SCAN DFPT permittivity and Born charges with their ground state (12 atoms, 54 k-points, further k-points of its own for the field's response): 27 s on 16 vCPUs (AMD EPYC).", "phono3py and FourPhonon, phonon Boltzmann transport with three-phonon scattering and randomly sampled four-phonon processes, after a fit of force constants to given forces (12 atoms, 847 three-phonon q-points): 3.1 min on 16 vCPUs (Intel Xeon).", "Together these used 7.4 vCPU-hours."]}}